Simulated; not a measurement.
{"formula": "CdFe2O4", "space_group": "Fd-3m", "property": "relaxed structure and ground state", "method": {"name": "optB88-vdW", "program": "VASP 6.6.1", "in_general": "The crystal is relaxed with density functional theory in VASP, a plane-wave PAW code, using optB88-vdW, a nonlocal van der Waals functional, with spin. DFT starts from a learned potential's guess (PET-MAD or PET-OMat) where that lies near the starting structure, and from the starting structure too where the guess goes far. A few collinear magnetic orders are tried wherever a moment survives, and the relaxation keeps the starting symmetry unless such an order lowers it. All this is at 0 K, for perfectly ordered crystals, without zero-point energy, spin–orbit coupling or a Hubbard U. VASP gives the energies, forces and stresses, and our own optimiser moves the atoms and the cell, with the stress corrected for the finite cutoff.", "caveats": ["This functional's exchange is a GGA's, which makes a magnetic insulator's gap far too narrow, or closes it. In our test rev-vdW-DF2 gave NiCl₂ 1.0 eV, where HSE06 gave 4.2."]}, "notes": ["This functional's exchange is a GGA's, which makes a magnetic insulator's gap far too narrow, or closes it. In our test rev-vdW-DF2 gave NiCl₂ 1.0 eV, where HSE06 gave 4.2."], "structure": {"origin_choice": 2, "cell": {"a": 8.739}, "sites": [["Cd", "8a", 0.125, 0.125, 0.125], ["Fe", "16d", 0.5, 0.5, 0.5], ["O", "32e", 0.268, 0.268, 0.268]], "relaxed_in": "optB88-vdW", "starting_structure": "a calculated one from the Materials Project", "before_relaxation": {"space_group": "Fd-3m", "origin_choice": 2, "cell": {"a": 8.736}, "sites": [["Cd", "8a", 0.125, 0.125, 0.125], ["Fe", "16d", 0.5, 0.5, 0.5], ["O", "32e", 0.2672, 0.2672, 0.2672]]}}, "values": {"volume_Å3_per_atom": 11.92, "density_g_per_cm3": 5.73, "formation_energy_eV_per_atom": -1.352, "band_gap_eV": 0.42, "least_direct_gap_eV": 0.49, "magnetic_order": "antiferromagnetic", "net_spin_moment_μB_per_formula_unit": 0.0, "largest_atomic_spin_moment_μB": 3.58}, "notes_on_the_results": {"notes": ["Relaxed CdFe₂O₄: space group Fd-3m, 14 atoms in the primitive cell, 11.92 Å³ per atom, 5.73 g/cm³", "Neighbours: Cd has 4 O at 2.16 Å [CdO₄ tetrahedron]. Fe has 6 O at 2.04 Å [FeO₆ octahedron, angles 81 to 99°]. O has 3 Fe at 2.04 Å and 1 Cd at 2.16 Å. The shortest Fe–Fe distance is 3.09 Å, Cd–Fe 3.62 Å and Cd–Cd 3.78 Å.", "Formation energy: −1.352 eV per atom, from hcp Cd (space group P6_3/mmc), ferromagnetic bcc Fe (space group Im-3m) and O₂ molecules.", "Magnetism: antiferromagnetic, with no net moment. Spins are opposed in 2/3 of the Fe–Fe pairs at 3.09 Å. The spins form (210) layers 1.0 Å apart, two up and two down. The moments within atomic spheres, whose radii are about 0.4 of each atom's shortest bond and so grow with it, are Fe ±3.58, O ±0.07 μB.", "This is the lowest state found from 14 collinear starts. On the structure relaxed from parallel spins, rougher runs with fewer k-points give the states these energies in meV per Fe, by the share of Fe–Fe pairs that are opposed: this order (2/3 at 3.10 Å and 1/3 at 5.37 Å), −163; 2/3 at 3.10 Å and 2/3 at 5.37 Å, −150; half at 3.10 Å and half at 5.37 Å, −112; 1/3 at 3.10 Å and 2/3 at 5.37 Å, −104; parallel, 0. With each relaxed and with the full k-points, this state lies 173 meV per Fe below parallel spins. The list leaves out the state without moments, which lies at +423. In the list, the states at −112 and 0 are metals.", "This order strains the crystal by up to 1.1% and shifts atoms by up to 0.02 Å, which is averaged out in the structure above. Before that averaging, Fe has 6 O (4 at 2.03 and 2 at 2.06 Å).", "Band gap (optB88-vdW): 0.42 eV, indirect. The least direct gap is 0.49 eV. That is in the zone of the magnetic cell, which is twice as large as the crystal's primitive cell and folds its bands."]}, "run_times": {"this_calculation": ["VASP, optB88-vdW single point, 16 runs (14 atoms): from 49 s (5×5×5 k-mesh, light settings) to 4.2 min (7×7×7 k-mesh, spin-polarised) on 16 vCPUs, summing to 32 min.", "VASP, optB88-vdW single point, 5 runs (28 atoms, spin-polarised): from 1.8 min (54 k-points, light settings) to 5.8 min (64 k-points) on 32 vCPUs (AMD EPYC), summing to 17 min.", "The learned potential PET-OMat, finite-difference Hessian to precondition DFT's relaxation, 6 runs: from 6 s (14 atoms) to 12 s (28 atoms) on 4 vCPUs (AMD EPYC), summing to 58 s.", "VASP, optB88-vdW relaxation, 3 runs (14 atoms, 5×5×5 k-mesh): from 4.4 min (6 steps) to 8.8 min (spin-polarised, 5 steps) on 16 vCPUs (AMD EPYC), summing to 18 min.", "VASP, optB88-vdW relaxation, 3 runs (28 atoms, spin-polarised): from 11 min (36 k-points, 4 steps) to 52 min (64 k-points, 9 steps) on 32 vCPUs (AMD EPYC), summing to 1.7 h.", "VASP, optB88-vdW single point with band energies (28 atoms, 64 k-points, bands at 86 k-points, spin-polarised): 21 min on 32 vCPUs (AMD EPYC).", "Together these used 89 vCPU-hours."]}}